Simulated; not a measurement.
{"formula": "RbAcSiS4", "space_group": "P2_1/m", "property": "effective masses", "method": {"name": "r²SCAN+rVV10 without spin–orbit coupling or phonons, as the bare bands' conductivity masses, averaged over each edge's carriers at 300 K", "program": "The DFT code and BoltzTraP2 26.3.1", "known_error": "In our tests against HSE06 with spin–orbit coupling, r²SCAN's mean masses were 8% off for the electrons of 12 semiconductors and 13% off for the holes of nine, which were mostly too light."}, "notes": ["A carrier's mass is the harmonic mean over directions.", "The distance to the next band is the least at one k-point, among the states within 0.1 eV of the edge.", "Values are capped at 50 mₑ. A heavier mass is only rough, and the interpolation's noise can make it far too light.", "Coordinates of k are in the reciprocal axes of the conventional cell.", "The remaining notes are on the crystal's structure and ground state.", "The gap in r²SCAN+rVV10 is typically 20 to 30% too narrow, by our tests."], "values": {"electron_mass_mₑ": 1.2, "electron_masses_by_direction_mₑ": {"along b": 0.73, "at 8° from [10−1]": 1.1, "at 10° from [101]": 2.8}, "electron_density_of_states_mass_mₑ": 1.7, "effective_density_of_conduction_states_at_300_K_per_cm3": 5.5e+19, "conduction_bottom_at": "zone-boundary point k = (0.5, 0, 0)", "distance_to_the_next_conduction_band_eV": 0.54, "hole_mass_mₑ": 0.95, "hole_masses_by_direction_mₑ": {"along b": 0.32, "at 18° from [10−1]": 40, "along [101]": "over 50"}, "hole_density_of_states_mass_mₑ": 5.1, "effective_density_of_valence_states_at_300_K_per_cm3": 2.9e+20, "valence_top_at": "zone-boundary point k = (0.5, 0, −0.5)", "distance_to_the_next_valence_band_eV": 0.17}, "structure": {"cell": {"a": 6.669, "b": 6.689, "c": 9.035, "beta": 107.84}, "sites": [["Rb", "2e", 0.2138, 0.25, 0.431], ["Ac", "2e", 0.2665, 0.25, 0.9514], ["Si", "2e", 0.7, 0.25, 0.8069], ["S", "2e", 0.8722, 0.25, 0.0511], ["S", "2e", 0.8964, 0.25, 0.6646], ["S", "4f", 0.5042, 0.4992, 0.2324]], "relaxed_in": "r²SCAN+rVV10", "starting_structure": "a calculated one from the Alexandria database"}, "ground_state": {"method": "r²SCAN+rVV10", "program": "dft", "energy_above_hull_meV_per_atom": 0, "magnetic_order": "none"}, "notes_on_the_results": {"notes": ["The valence band comes within 0.02 eV of its top at the zone-boundary point k = (0.5, 0, 0) too.", "Holes, whose edge lies at the zone-boundary point k = (0.5, 0, −0.5): 0.32 mₑ along b, 40.1 at 18° from [10−1] and 160 along [101], with a harmonic mean of 0.95. Their band comes within 0.02 eV of that edge at the zone-boundary point k = (0.5, 0, 0), where the gap counts as direct. Their density-of-states mass, with all bands and valleys, is 5.09 mₑ. At the edge's own wavevector, the next band lies 0.34 eV lower. Among the states within 0.1 eV of the edge, that vertical distance falls to about 0.17 eV."]}, "run_times": {"this_property": ["r²SCAN+rVV10 single point with band energies, 6 runs (14 atoms, 24 k-points): from 14 s (bands at 48 k-points) to 52 s (bands at 320 k-points) on 16 vCPUs, summing to 3.2 min.", "r²SCAN+rVV10 single point with band energies (14 atoms, 24 k-points, bands at 1 k-point): 39 s on 4 vCPUs (Intel Xeon).", "BoltzTraP2, band interpolation and Boltzmann transport (14 atoms, 6 bands, 742 irreducible k-points): 27 s on 4 vCPUs (AMD EPYC).", "Together these used 56 vCPU-minutes."]}}